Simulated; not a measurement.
{"formula": "FrMgPO4·6H2O", "space_group": "F-43m", "property": "spin–orbit splittings at the band edges", "method": {"name": "r²SCAN with spin–orbit coupling", "program": "dft", "known_error": "In our tests on 11 semiconductors with no atom heavier than tellurium, r²SCAN's split-off energies were typically 5% under the measured ones (in Carrier and Wei, arXiv:cond-mat/0403409), while its gaps are usually too narrow, and its spin splittings have had only one test against measurement (Sakano et al., arXiv:1205.3005)."}, "notes": ["The bands, and so the gap, were made self-consistent with spin–orbit coupling, with no atom moved.", "The remaining notes are on the crystal's structure and ground state.", "Nearly all the compounds of Fr from which the hull is built are copies of like elements' compounds, so a missing competing phase is likelier than usual.", "The gap in r²SCAN is typically 20 to 30% too narrow, by our tests."], "values": {"r²SCAN_gap_without_the_coupling_eV": 5.2, "r²SCAN_gap_with_the_coupling_eV": 5.2, "valence_top_at": "L", "conduction_bottom_at": "Γ", "valence_spin_splitting_meV": 0, "valence_spin_splitting_coefficient_α_eV_Å": "under 0.05", "conduction_spin_splitting_meV": 0, "conduction_spin_splitting_coefficient_α_eV_Å": "under 0.05"}, "structure": {"cell": {"a": 10.033}, "sites": [["Fr", "4a", 0, 0, 0], ["Mg", "4c", 0.25, 0.25, 0.25], ["H", "48h", 0.1923, 0.1923, 0.5114], ["P", "4b", 0.5, 0.5, 0.5], ["O", "16e", 0.589, 0.589, 0.589], ["O", "24g", 0.0441, 0.25, 0.25]], "relaxed_in": "r²SCAN", "starting_structure": "a guess, made by putting other elements into another crystal's structure, with its cell estimated from like compounds, by learned potentials and a fit to DFT's volumes"}, "ground_state": {"method": "r²SCAN", "program": "dft", "energy_above_hull_meV_per_atom": 0, "magnetic_order": "none"}, "notes_on_the_results": {"notes": ["Without the coupling, the valence edge at L has three levels within 262 meV. With it, the second pair of levels there lies 258 meV lower than the first, and the third 267 meV lower. The closest fit to one threefold level has a split-off energy of 14 meV. That doesn't count as a value, since unrelated levels can fit so small an energy by chance.", "Without the coupling, the conduction edge isn't a threefold level that lies clear of the other bands, so it gets no split-off energy.", "Spins at the valence edge: the band's two branches lie within 1 meV of each other. Near L they have no splitting that is linear in k, or one with a coefficient under 0.05 eV Å. The fit gives about 0.005, which is too small to be resolved here.", "Spins at the conduction edge: the band's two branches lie within 1 meV of each other. Near Γ they have no splitting that is linear in k, or one with a coefficient under 0.05 eV Å."]}, "run_times": {"this_property": ["r²SCAN+SOC single point with band energies (25 atoms, 4×4×4 k-mesh, with a search for the band edges over many further k-points): 72 s on 16 vCPUs (Intel Xeon)."]}}